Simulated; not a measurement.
{"formula": "NbZn3", "space_group": "Pm-3m", "property": "Bader charges", "method": {"name": "r²SCAN, with Bader's analysis of the density", "program": "our DFT code", "known_error": "In our tests on over 100 crystals, our DFT code's and VASP's mean charges of an element differed by 0.01 e in the median, and by about 0.3 e at most, in perchlorates, where our DFT code's match a calculation with all the electrons."}, "notes": ["A Bader charge is not an oxidation state: in a salt it's usually smaller, and in an alloy it also counts how the atoms share the space.", "Our own script averages the atoms' charges, and gives any maximum of the density on a bond between two like atoms of a non-metal or metalloid to those atoms.", "Electrons between the atoms, as in an electride, count as an atom's unless the density has a maximum there."], "values": {"mean_charges_e": {"Nb": 0.84, "Zn": -0.28}, "mean_basin_volumes_Å3": {"Nb": 15.5, "Zn": 14.6}}, "structure": {"cell": {"a": 3.901}, "sites": [["Nb", "1a", 0, 0, 0], ["Zn", "3c", 0, 0.5, 0.5]], "relaxed_in": "r²SCAN", "starting_structure": "a measured one from the Crystallography Open Database"}, "ground_state": {"method": "r²SCAN", "program": "our DFT code", "energy_above_hull_meV_per_atom": 0, "magnetic_order": "none"}, "run_times": {"this_property": ["Our DFT code, r²SCAN single point with Bader charges (4 atoms, 3,456 k-points): 4 s on 4 vCPUs (AMD EPYC)."]}}